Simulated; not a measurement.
{"formula": "C", "space_group": "Fd-3m", "property": "point defect", "of": {"defect": "N on C's site"}, "method": {"name": "r²SCAN supercell at one k-point, searched from several starting structures in PBEsol, corrected for its size, and set against HSE06's band edges, with the energies of the states that are stable or nearly so from a larger supercell of 280 atoms", "program": "VASP 6.6.1, with our DFT code for the band edges and the permittivity, and pydefect 0.10.1 for the correction", "known_error": "Twenty donors' levels were 0.15 eV from measured ones on average, but the seven deeper than 0.1 eV were 0.4 off and the worst 1.4; formation energies were 0.5 eV off for Schottky and Frenkel pairs, nearly all in halides, and a like calculation of neutral oxygen vacancies was 0.8 eV off; those tests had no larger supercell."}, "notes": ["Charges from +1 to −1 were calculated, in a supercell of 128 atoms whose images lie 10.1 Å apart. There, at one mean-value k-point, away from Γ, VASP relaxed eight defect structures with PBEsol, and then, with r²SCAN, the best at each charge that the defect held. A relaxation stops, often at its first step in the second functional, once it is predicted to gain under 4 meV more in the first or 8 meV in the second, and that gain is counted. One that runs out of steps may have up to 50 meV left. The size correction (after Kumagai and Oba) uses a static permittivity of 5.8.", "The remaining notes are on the crystal's structure and ground state.", "A real form can lie above another if it is made at high pressure or temperature. DFT can also misrank two forms, as r²SCAN puts rutile above anatase, and hcp Co above bcc.", "The gap in r²SCAN is typically 20 to 30% too narrow, by our tests."], "caution": "Some of these results are doubtful; see the notes after them.", "structure": {"origin_choice": 2, "cell": {"a": 3.56}, "sites": [["C", "8a", 0.125, 0.125, 0.125]], "relaxed_in": "r²SCAN", "starting_structure": "a measured one from the Crystallography Open Database"}, "values": {"host_band_gap_eV": 5.3, "stable_charges": [1, 0, -1], "transition_levels": [{"charges": "+1/0", "above_valence_band_eV": 3.38, "below_conduction_band_eV": 1.93}, {"charges": "0/-1", "above_valence_band_eV": 4.6, "below_conduction_band_eV": 0.7}], "formation_energy_with_fermi_level_at_valence_band_top_eV": {"+1": 1.32, "0": 4.7, "-1": 9.3}, "formation_energy_with_fermi_level_in_mid_gap_eV": 3.98, "growth_for_these_energies": {"favours_the_defect": "most", "chemical_potentials_from_elements_at_0_K_eV": {"N": -1.03, "C": 0.0}, "in_equilibrium_with": ["the phases into which the crystal would decompose, in its place", "N₂ gas at 1000 K and 1 bar"]}, "unpaired_electrons": {"+1": 0, "0": 1, "-1": 0}, "capture_of_a_carrier": {"charge_before": 0, "captures": "hole", "zero_phonon_line_eV": 3.38, "relaxation_energy_eV": 1.14, "mean_phonon_energy_meV": 75, "huang_rhys_factor": 15.2, "classical_barrier_to_nonradiative_capture_eV": 1.11, "emission_peak_if_radiative_eV": 2.24, "emission_width_at_300_K_eV": 0.72}}, "measured": ["Measured on C (diamond, Fd-3m): defect level below the conduction band 1.7 eV (for N, donor).", "Measured on C (diamond, Fd-3m): defect level below the conduction band 1.7 eV (for N, donor, deep level).", "Measured on C (diamond, Fd-3m): defect level below the conduction band 1.7 eV (for N, deep donor)."], "ground_state": {"method": "r²SCAN", "program": "our DFT code", "energy_above_hull_meV_per_atom": 113, "magnetic_order": "none"}, "notes_on_the_results": {"notes": ["Aligned by the mean electrostatic potential, HSE06's valence-band top lies 0.60 eV below r²SCAN's, and its conduction-band bottom 0.38 eV above r²SCAN's, whose gap is 4.32 eV with the supercell's settings. Unless it is said below, a deep level stays put while those edges move, so its depth changes by that edge's shift.", "With r²SCAN, VASP also relaxed the states that are stable or nearly so in a larger supercell, of 280 atoms whose images lie 12.8 Å apart, and corrected them likewise. That changed their energies by −0.02 eV at +1, −0.02 eV at 0 and −0.11 eV at −1. The results include those changes, while the structures, the relaxation that follows a capture and any other state's energy are the first cell's. Counting from the valence-band top, the first cell alone gave (+1/0) at 3.37 eV; (0/−1) at 4.69 eV.", "At a charge of +1, it has 4 C at 1.55 Å, where C had 4 C at 1.54 Å. At a charge of 0, with one unpaired electron and 51% of the atoms' spin on one C, it has 3 C at 1.47 Å, where C had 4 C at 1.54 Å. At a charge of −1, it has 3 C at 1.44 Å, where C had 4 C at 1.54 Å, and lies 0.3 Å off the site.", "These energies put the crystal 113 meV per atom above its competing phases of other formulas, so it is taken as level with them, which narrows the chemical potentials' range or fixes them.", "At a charge of 0 the defect can capture a hole from the valence-band top, which frees 3.38 eV. The atoms then move, by 1.3 amu^½ Å in mass-weighted distance, and give 1.14 eV to phonons, so the emission peaks at 2.24 eV. By the forces that set off that motion, the phonons' mean energy is 75 meV, and so the Huang–Rhys factor is 15. That makes the band 0.69 eV wide at half its height in the cold, and 0.72 eV at 300 K. The two states' parabolas cross 1.1 eV up, which is the classical barrier to capture without light. Any error in HSE06's gap passes into these energies. Stiff modes rule the phonons' mean energy, so the Huang–Rhys factor is a lower bound. In our tests in GaN, this method's emission peaks were 0.15 to 0.9 eV too low.", "N₂ is taken as no richer than at 1000 K and 1 bar, and all else is at 0 K. No growth is in equilibrium with so unstable a crystal. Its own atoms' chemical potentials are on average 0.11 eV higher than those that are used, and one element's may be several times that, which would shift the formation energies, but not the levels.", "Only the nearest neighbours are listed, so longer bonds may be left out. HSE06 often makes so wide a gap too narrow, by a few tenths of an eV or, in the widest, by over 2 eV, so levels may lie further from one edge or both than is given, and one just inside the true gap may be missed. The edges' error also passes into the formation energies of charged states, and of those with a shallow or localised carrier.", "The remaining notes are on the crystal's structure and ground state.", "Another structure of this formula, a measured one (COD 1200018) in space group R-3m, whose strongest bonds, judged by their lengths, form layers, lies 113 meV per atom below the crystal."]}, "run_times": {"this_property": ["Our DFT code, r²SCAN single point (2 atoms, 9×9×9 k-mesh): 3 s on 4 vCPUs (AMD EPYC).", "Our DFT code, HSE06 single point with band energies (2 atoms, 432 k-points, bands at 2 k-points): 3 s on 16 vCPUs (Intel Xeon).", "Our DFT code, r²SCAN single point with band energies (2 atoms, 12×12×12 k-mesh, bands at 4 k-points): 2 s on 4 vCPUs (AMD EPYC).", "Our DFT code, r²SCAN DFPT Γ-point phonons, permittivity and Born charges with their ground state (2 atoms, 9×9×9 k-mesh, 9×9×9 k-mesh for the density and further k-points of its own for the field's response): 4 s on 4 vCPUs (AMD EPYC).", "pydefect, finite-size charge corrections, 11 runs: 2 to 3 s each on 4 vCPUs (AMD EPYC), summing to 26 s.", "Its runs, timed or not, include those on the perfect crystal, and any on an element, but not those behind its hull of competing phases."]}}